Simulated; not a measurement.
{"formula": "SrP2TeO8", "space_group": "P2_1/c", "property": "electric field gradients and quadrupole couplings", "method": {"name": "r²SCAN", "program": "dft", "known_error": "In our tests on 74 crystals, 83 quadrupole couplings of various elements lay typically 10% from the measured ones, and within 25% four times in five, though small ones can be far off."}, "notes": ["The gradients are for atoms at rest. Vzz is the tensor's principal value of largest size. A coupling is the size of eQVzz/h, for the isotope's tabulated quadrupole moment Q (Stone, IAEA, INDC(NDS)-0833, 2021). A site's number counts its element's sites in the structure's order.", "Spin–orbit coupling is left out, which can move the gradients at and beside Te. In our tests it moved some heavy elements' by next to nothing, and Bi's in Bi₂Se₃ by over half.", "The remaining notes are on the crystal's structure and ground state.", "The gap in r²SCAN is typically 20 to 30% too narrow, by our tests.", "With spin–orbit coupling a gap in r²SCAN is usually too narrow, so it needn't be nearer the real one than the gap without."], "caution": "Some of these results are doubtful; see the notes after them.", "values": {"sites": {"Sr": {"Vzz_1e21_V_per_m2": -4.24, "asymmetry": 0.96, "isotope": "87Sr", "quadrupole_coupling_size_MHz": 31.2, "highest_NQR_line_MHz": 4.8}, "P1": {"Vzz_1e21_V_per_m2": 5.36, "asymmetry": 0.71}, "P2": {"Vzz_1e21_V_per_m2": -4.24, "asymmetry": 0.12}, "Te": {"Vzz_1e21_V_per_m2": -38.1, "asymmetry": 0.35}, "O1": {"Vzz_1e21_V_per_m2": 7.74, "asymmetry": 0.26, "Vzz_axis": "towards a neighbouring P", "isotope": "17O", "quadrupole_coupling_size_MHz": 4.79, "highest_NQR_line_MHz": 1.42}, "O2": {"Vzz_1e21_V_per_m2": 8.2, "asymmetry": 0.21, "Vzz_axis": "towards a neighbouring P", "isotope": "17O", "quadrupole_coupling_size_MHz": 5.08, "highest_NQR_line_MHz": 1.51}, "O3": {"Vzz_1e21_V_per_m2": 9.57, "asymmetry": 0.71, "Vzz_axis": "at 23° to its shortest bond (to P)", "isotope": "17O", "quadrupole_coupling_size_MHz": 5.92, "highest_NQR_line_MHz": 1.64}, "O4": {"Vzz_1e21_V_per_m2": 8.02, "asymmetry": 0.06, "Vzz_axis": "towards a neighbouring P", "isotope": "17O", "quadrupole_coupling_size_MHz": 4.96, "highest_NQR_line_MHz": 1.49}, "O5": {"Vzz_1e21_V_per_m2": 14.3, "asymmetry": 0.51, "Vzz_axis": "at 24° to its shortest bond (to P)", "isotope": "17O", "quadrupole_coupling_size_MHz": 8.85, "highest_NQR_line_MHz": 2.54}, "O6": {"Vzz_1e21_V_per_m2": 11.4, "asymmetry": 0.41, "Vzz_axis": "at 17° to its shortest bond (to P)", "isotope": "17O", "quadrupole_coupling_size_MHz": 7.06, "highest_NQR_line_MHz": 2.06}, "O7": {"Vzz_1e21_V_per_m2": 12.4, "asymmetry": 0.3, "Vzz_axis": "towards a neighbouring P", "isotope": "17O", "quadrupole_coupling_size_MHz": 7.65, "highest_NQR_line_MHz": 2.26}, "O8": {"Vzz_1e21_V_per_m2": 10.5, "asymmetry": 0.6, "Vzz_axis": "at 26° to its shortest bond (to P)", "isotope": "17O", "quadrupole_coupling_size_MHz": 6.5, "highest_NQR_line_MHz": 1.84}}}, "structure": {"cell": {"a": 10.566, "b": 7.234, "c": 8.355, "beta": 95.41}, "sites": [["Sr", "4e", 0.0906, 0.1614, 0.3151], ["P", "4e", 0.1493, 0.6643, 0.4636], ["P", "4e", 0.3499, 0.1163, 0.5677], ["Te", "4e", 0.3752, 0.677, 0.7524], ["O", "4e", 0.0657, 0.6661, 0.9436], ["O", "4e", 0.0932, 0.5032, 0.3681], ["O", "4e", 0.182, 0.6237, 0.6471], ["O", "4e", 0.2291, 0.2118, 0.5975], ["O", "4e", 0.2906, 0.7021, 0.4175], ["O", "4e", 0.3359, 0.0557, 0.387], ["O", "4e", 0.387, 0.5489, 0.1791], ["O", "4e", 0.4691, 0.2536, 0.0898]], "relaxed_in": "r²SCAN", "starting_structure": "a calculated one from the Open Quantum Materials Database"}, "ground_state": {"method": "r²SCAN", "program": "dft", "energy_above_hull_meV_per_atom": 0, "magnetic_order": "none"}, "notes_on_the_results": {"notes": ["By Löwdin's projections, O5's p orbital along the axis of Vzz holds 1.46 electrons, and the two across it 1.82 each on average; O6's p orbital along the axis of Vzz holds 1.50 electrons, and the two across it 1.80 each on average; O7's p orbital along the axis of Vzz holds 1.50 electrons, and the two across it 1.82 each on average. These counts move charge from anions to cations, so they compare only between sites with like neighbours, and to about 0.03 electron. In our tests such counts followed large changes of a gradient, but not always those of about 10%.", "Where the asymmetry is near 1, Vzz's sign and axis say little.", "The remaining notes are on the crystal's structure and ground state.", "The ground state's band edges weren't searched for again with spin–orbit coupling, so its gap with that may be too wide."]}, "run_times": {"this_property": ["r²SCAN single point with electric field gradients (48 atoms, 75 k-points): 19 s on 16 vCPUs (AMD EPYC).", "r²SCAN single point (48 atoms, 75 k-points): 37 s on 16 vCPUs (AMD EPYC).", "Together these used 15 vCPU-minutes."]}}